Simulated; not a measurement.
{"formula": "La2PbAt2", "space_group": "P-3m1", "property": "one free layer's structure and bands, and the energy to peel it off the crystal", "method": {"name": "r²SCAN+rVV10, with HSE06 for the gap that is marked so", "program": "dft", "known_error": "In our tests its exfoliation energies lay within the wide scatter of measurements for three crystals and 35% under the one measurement for a fourth, the gaps of 11 monolayers were on average a fifth narrower than tunnelling spectra give on a substrate (which itself narrows them), and the ionisation energies of three dichalcogenides were within 0.15 eV of the usual values on a substrate, so that with the narrow gaps their affinities came out 0.4 to 0.6 eV too large, while wide-gap BN's ionisation energy was 1.5 eV too small. Those tests were all without HSE06."}, "notes": ["The layer's other figures leave out spin–orbit coupling.", "The layer was relaxed with about 14 Å of vacuum between its images, keeping its symmetry, and wasn't tested for distortions or unstable vibrations. Its cell is converged to about 0.3% by its stress, with any steps made between relaxations in fixed cells.", "The space group and the ground state are the bulk crystal's, as are the sizes of the errors in the later notes, though their warnings about the method hold for the layer too.", "The remaining notes are on the crystal's structure and ground state.", "Nearly all the compounds of At from which the hull is built are copies of like elements' compounds, so a missing competing phase is likelier than usual.", "Spin–orbit coupling, left out unless a result names it, is strong in At. In our r²SCAN tests it raised four astatides' formation energies by 0.2 eV per At atom, lowered KAtF₄'s by as much, and narrowed the astatides' gaps by up to 0.9 eV.", "Without spin–orbit coupling, the gap in r²SCAN+rVV10 of a compound of Pb, Bi or Po can be far wider than the real one, as it is in PbTe and Bi₂Te₃.", "With spin–orbit coupling a gap in r²SCAN+rVV10 is usually too narrow, so it needn't be nearer the real one than the gap without."], "caution": "Some of these results are doubtful; see the notes after them.", "values": {"exfoliation_energy_meV_per_Å2": 12.9, "exfoliation_energy_meV_per_atom": 49, "exfoliation_energy_from_a_better_stacking_meV_per_Å2": 13.3, "layer_band_gap_eV": 0.5, "layer_gap_is_direct": false, "layer_least_direct_gap_eV": 0.64, "layer_valence_top_at": "Γ", "layer_conduction_bottom_at": "M", "layer_band_gap_hse06_eV": 0.56, "layer_band_gap_with_spin_orbit_eV": 0.13, "layer_ionisation_energy_eV": 4.44, "layer_electron_affinity_eV": 3.94, "layer_magnetic_order": "none", "layer_thickness_between_outermost_nuclei_Å": 7.78, "layer_strain_when_freed_percent": 0.0, "layer_spacing_in_the_crystal_Å": 11.17, "shortest_contact_between_layers_Å": 4.34}, "structure": {"free_layer": {"layer_group_in_its_standard_setting": "p-3m1", "cell": {"a": 4.664, "b": 4.664, "gamma": 120.0}, "columns": ["element", "x", "y", "height_Å"], "atoms": [["La", 0.3333, 0.6667, -1.799], ["La", 0.6667, 0.3333, 1.799], ["Pb", 0.0, 0.0, 0.0], ["At", 0.6667, 0.3333, -3.888], ["At", 0.3333, 0.6667, 3.888]], "relaxed_in": "r²SCAN+rVV10"}, "bulk_crystal": {"cell": {"a": 4.664, "c": 11.174}, "sites": [["La", "2d", "1/3", "2/3", 0.1609], ["Pb", "1a", 0, 0, 0], ["At", "2d", "1/3", "2/3", 0.6525]], "relaxed_in": "r²SCAN+rVV10", "starting_structure": "a guess, made by putting other elements into another crystal's structure, with its cell estimated from like compounds, by learned potentials and a fit to DFT's volumes"}}, "ground_state": {"method": "r²SCAN+rVV10", "program": "dft", "energy_above_hull_meV_per_atom": 0, "magnetic_order": "none"}, "notes_on_the_results": {"notes": ["By an estimate from runs of rigid layers, the crystal would gain 0.4 meV/Å² by sliding its layers to another stacking.", "Where the edges lie is less sure than the gap, since other valleys may come close.", "In HSE06, by the DFT code, at the same positions and without spin–orbit coupling, the layer's gap is 0.56 eV, indirect by 0.21 eV. The crystal's gap in HSE06 is 0.45 eV.", "In the DFT code's r²SCAN+rVV10, the layer's gap is 0.13 eV with spin–orbit coupling and 0.50 eV without. The gaps alone don't show whether it has inverted the bands.", "The shortest contact between the crystal's layers is At–At, which may be partly a chemical bond, unlike those in the van der Waals crystals of our tests.", "The remaining notes are on the crystal's structure and ground state.", "Spin–orbit coupling takes the ground state's density of states at the Fermi level from 0.00 to 0.03 per eV per atom."]}, "run_times": {"this_property": ["r²SCAN+rVV10 single point, 7 runs (5 atoms): from 16 s (49 k-points, cell with vacuum) to 58 s (196 k-points) on 4 vCPUs (Intel Xeon), summing to 3.4 min.", "r²SCAN+rVV10 relaxation in a fixed cell, 2 runs (5 atoms, 49 k-points, cell with vacuum, 3 steps): 57 to 59 s each on 4 vCPUs (Intel Xeon).", "r²SCAN+rVV10 single point with band energies, 4 runs (5 atoms, 49 k-points, cell with vacuum): from 26 s (bands at 13 k-points) to 29 s (bands at 39 k-points) on 4 vCPUs (Intel Xeon), summing to 1.8 min.", "HSE06 single point with band energies (5 atoms, 36 k-points, bands at 2 k-points, cell with vacuum): 32 s on 16 vCPUs (AMD EPYC).", "HSE06 single point (5 atoms, 72 k-points): 22 s on 16 vCPUs (AMD EPYC).", "r²SCAN+rVV10+SOC single point with band energies, 2 runs (5 atoms, 36 k-points, cell with vacuum): 18 s (bands at 8 k-points) and 7.7 min (with a search for the band edges over many further k-points) on 16 vCPUs.", "Together these used 2.9 vCPU-hours."]}}